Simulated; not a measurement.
{"formula": "Rb3K3CoF8", "space_group": "R-3m", "property": "band gap", "method": {"name": "HSE06, without phonons or spin–orbit coupling", "program": "dft", "known_error": "In our tests on 44 magnetic insulators of 3d metals, HSE06 missed the measured gap, mostly an edge of absorption, by 0.7 eV on average, and was usually too wide."}, "notes": ["The least direct gap is taken within one spin.", "Excitations within a partly filled d shell can absorb light far below this gap.", "Coordinates of k are in the reciprocal axes of the conventional cell.", "The remaining notes are on the crystal's structure and ground state.", "r²SCAN+U can choose the wrong magnetic order, or give one to a crystal that really has none."], "caution": "The crystal's structure or ground state is in some doubt; see the notes after the results.", "values": {"band_gap_eV": 4.29, "gap_type": "between opposite spins", "valence_top_at": "zone-boundary point k = (0, 0.5, 1)", "conduction_bottom_at": "Γ", "least_direct_gap_eV": 4.35, "least_direct_gap_at": "Γ", "sizes_of_the_largest_moments_within_atomic_spheres_μB": {"Co": 2.68}}, "structure": {"cell": {"a": 7.478, "c": 18.887}, "sites": [["Rb", "9d", 0.5, 0, 0.5], ["K", "9e", 0.5, 0, 0], ["Co", "3a", 0, 0, 0], ["F", "6c", 0, 0, 0.2557], ["F", "18h", 0.1334, 0.8666, 0.0626]], "relaxed_in": "r²SCAN+U (U = 2.3 eV on Co)", "starting_structure": "a calculated one from the Alexandria database"}, "ground_state": {"method": "r²SCAN+U", "program": "dft", "energy_above_hull_meV_per_atom": 42, "band_gap_eV": 3.61, "magnetic_order": "ferromagnetic", "kind_of_order_is_decided_in_this_method": false}, "notes_on_the_results": {"notes": ["The valence top is in the minority spin, and the conduction bottom in the other.", "The remaining notes are on the crystal's structure and ground state.", "The magnetic order is undecided, since the lowest states are too close to rank with confidence. The spins lie 7.5 Å or more apart and hardly couple, so they would be paramagnetic at all but the lowest temperatures."]}, "run_times": {"this_property": ["HSE06 single point with band energies (15 atoms, 16 k-points, bands at 2 k-points, spin-polarised): 50 s on 16 vCPUs (Intel Xeon)."]}}